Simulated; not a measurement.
{"formula": "C16H10F2N2", "space_group": "P2_1/c", "property": "refractive index and optical absorption", "method": {"name": "r²SCAN+rVV10 by independent particles, moved to HSE06's gap, without excitons, local fields, phonons or spin–orbit coupling", "program": "dft", "known_error": "In our tests on three crystals of molecules or rare-gas atoms the refractive index was 6 to 9% too high, partly because their relaxed cells are denser than the measured ones."}, "notes": ["Local fields, which are strong in a molecule or a molecular ion, would lower the index most along its bonds, and can halve the birefringence.", "The onsets rest on HSE06's gap, which is too narrow in such crystals, and leave out excitons, which lower a real edge and so take back much of that error, or reverse it. In our two tests, that gap lay 0.3 and 0.4 eV above the measured edge of absorption.", "Coordinates of k are in the reciprocal axes of the conventional cell.", "The remaining notes are on the crystal's structure and ground state.", "In a crystal of molecules, the gap in r²SCAN+rVV10 was typically 35 to 45% narrower than by G₀W₀ in our tests."], "values": {"refractive_index_at_long_wavelengths": 1.91, "electronic_permittivity": 3.64, "refractive_index_at_589_nm": 2.01, "refractive_index_at_589_nm_by_polarisation": {"at 15° from a": 1.6, "along b": 2.0, "at 13° from c": 2.36}, "birefringence_at_long_wavelengths": 0.614, "birefringence_at_589_nm": 0.759, "abbe_number": 11, "onset_of_direct_absorption_at_1_per_μm_eV": 3.66, "onset_above_band_gap_eV": 0.39, "onset_of_direct_absorption_at_10_per_μm_eV": 3.66, "direct_absorption_at_589_nm_per_μm": 0, "efficiency_of_an_ideal_solar_cell_0.5_μm_thick_by_direct_absorption_percent": 0.6}, "structure": {"cell": {"a": 3.672, "b": 11.529, "c": 13.289, "beta": 92.41}, "sites": [["C", "4e", 0.0248, 0.1125, 0.0209], ["C", "4e", 0.0933, 0.5338, 0.4069], ["C", "4e", 0.1279, 0.0146, 0.726], ["C", "4e", 0.1811, 0.5663, 0.3038], ["C", "4e", 0.2026, 0.5124, 0.1275], ["C", "4e", 0.3168, 0.6744, 0.2768], ["C", "4e", 0.337, 0.6214, 0.1041], ["C", "4e", 0.3975, 0.7036, 0.1795], ["H", "4e", 0.0206, 0.0989, 0.7449], ["H", "4e", 0.0514, 0.2041, 0.0378], ["H", "4e", 0.1543, 0.0518, 0.5689], ["H", "4e", 0.3977, 0.6431, 0.0272], ["H", "4e", 0.511, 0.7119, 0.6633], ["N", "4e", 0.1168, 0.0793, 0.93], ["F", "4e", 0.385, 0.7447, 0.8496]], "relaxed_in": "r²SCAN+rVV10", "starting_structure": "a measured one from the Crystallography Open Database"}, "ground_state": {"method": "r²SCAN+rVV10", "program": "dft", "energy_above_hull_meV_per_atom": 303, "magnetic_order": "none"}, "notes_on_the_results": {"notes": ["Every transition is moved up by 0.70 eV, which makes the least direct gap 3.66 eV, as in HSE06. The band gap in HSE06 is 3.26 eV, and without phonons nothing is absorbed between the two.", "The transition across r²SCAN+rVV10's least direct gap, at the zone-boundary point k = (0, 0.5, 0.5), is allowed: its Kane energy 2|p|²/m is 1.95 eV, as a mean over polarisations. Several states lie at each end, and the Kane energy is summed over those at one end.", "Some polarisation reaches 1 per μm at 3.66 eV, and at 3.81 eV all of them do, a spread of 0.15 eV. The first polarisation lies at 34° from c and the last at 22° from a, 75° apart.", "Up to 11 eV, the mean ε₂, smoothed by 0.1 eV, has 5 peaks, of which the lowest in energy and the most prominent are 7.8 at 3.9 eV, 2.2 at 4.5 eV, 5.5 at 6.3 eV and 1.9 at 7.2 eV.", "The remaining notes are on the crystal's structure and ground state.", "Its volume ends 7% smaller than in the measured structure from which it began. The calculation leaves out thermal and zero-point expansion."]}, "run_times": {"this_property": ["HSE06 single point with band energies (60 atoms, 24 k-points, bands at 4 k-points): 86 s on 32 vCPUs (Intel Xeon).", "r²SCAN+rVV10 single point with independent-particle optics (60 atoms, 32 k-points, 238 bands, k·p interpolation between the k-points): 34 s on 16 vCPUs (AMD EPYC).", "r²SCAN+rVV10 single point with independent-particle optics (60 atoms, 32 k-points, 1 k-point for the optics, 83 empty bands): 24 s on 16 vCPUs (AMD EPYC).", "Together these used 61 vCPU-minutes."]}}